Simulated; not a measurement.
{"series": "A free film of a compound in the phase antipolar orthorhombic (Pbca) with (100) faces, 6 layers of cations thick, at its crystal's own lattice, with 2 × (O replaced by NH) on each face of the cell", "what_changes": "the compound", "about": "These values are gathered from the members' own records, and the series may have further members that aren't given here. A pair of members is compared in the methods that have both. The methods disagree on it if two put it in opposite orders, each by more than any stated margin, and it's otherwise too close to tell if one is within that margin. Signs are counted likewise. A percentage is null where the mean size is within the margin. Agreement between methods doesn't show that they're right.", "quantities": [{"quantity": "the mean surface energy of its two faces, against free NH3 and H2O at 0 K, in J/m²", "methods_and_checks": ["Single points, in VASP unless another code is named, on r²SCAN+rVV10 structures that the learned potential PET-MAD searched, at 0 K with static nuclei. One-shot HSE06 is HSE06's energy and levels on r²SCAN+rVV10's orbitals, without self-consistency. It hasn't been checked against measurements. A search with twice the effort, from another seed, found a lower form, by over 0.02 J/m², in 3 of 34 films with an ending or moved ions that keep their phase. The largest gain was 0.09 J/m², or 8% of their mean surface energy. The records give the forms so found, but a film with no such start may have missed as much."], "members": [{"member": "HfO2", "note": "The bare film that its change counts from is only metastable, 0.37 J/m² over one that has left the phase, in r²SCAN+rVV10.", "r²SCAN+rVV10": 3.457, "r²SCAN": 3.236, "PBEsol": 2.881, "LDA": 3.062, "one-shot HSE06": 2.941, "HSE06": 2.931}, {"member": "ZrO2", "note": "The bare film that its change counts from is only metastable, 0.33 J/m² over one that has left the phase, in r²SCAN+rVV10.", "r²SCAN+rVV10": 3.223, "r²SCAN": 3.019, "PBEsol": 2.684, "LDA": 2.878, "one-shot HSE06": 2.761, "HSE06": 2.758}, {"member": "Hf0.5Zr0.5O2", "note": "The bare film that its change counts from is only metastable, 0.36 J/m² over one that has left the phase, in r²SCAN+rVV10.", "r²SCAN+rVV10": 3.328, "r²SCAN": 3.115, "PBEsol": 2.776, "LDA": 2.967, "one-shot HSE06": 2.843, "HSE06": 2.837}], "agreement": {"margin": 0.02, "all methods": {"on_each_member's_sign": {"agree": 3, "disagree": 0}, "on_each_pair's_order": {"agree": 3, "disagree": 0}}, "r²SCAN against r²SCAN+rVV10": {"on_each_member's_sign": {"agree": 3, "disagree": 0}, "on_each_pair's_order": {"agree": 3, "disagree": 0}, "mean_difference": -0.213, "mean_absolute_difference_as_percent_of_the_mean_size": 6.4, "mean_absolute_difference_in_changes_between_members_as_percent_of_their_mean_size": 7.3}, "PBEsol against r²SCAN+rVV10": {"on_each_member's_sign": {"agree": 3, "disagree": 0}, "on_each_pair's_order": {"agree": 3, "disagree": 0}, "mean_difference": -0.556, "mean_absolute_difference_as_percent_of_the_mean_size": 16.7, "mean_absolute_difference_in_changes_between_members_as_percent_of_their_mean_size": 15.8}, "LDA against r²SCAN+rVV10": {"on_each_member's_sign": {"agree": 3, "disagree": 0}, "on_each_pair's_order": {"agree": 3, "disagree": 0}, "mean_difference": -0.367, "mean_absolute_difference_as_percent_of_the_mean_size": 11.0, "mean_absolute_difference_in_changes_between_members_as_percent_of_their_mean_size": 21.4}, "one-shot HSE06 against r²SCAN+rVV10": {"on_each_member's_sign": {"agree": 3, "disagree": 0}, "on_each_pair's_order": {"agree": 3, "disagree": 0}, "mean_difference": -0.488, "mean_absolute_difference_as_percent_of_the_mean_size": 14.6, "mean_absolute_difference_in_changes_between_members_as_percent_of_their_mean_size": 23.1}, "HSE06 against r²SCAN+rVV10": {"on_each_member's_sign": {"agree": 3, "disagree": 0}, "on_each_pair's_order": {"agree": 3, "disagree": 0}, "mean_difference": -0.494, "mean_absolute_difference_as_percent_of_the_mean_size": 14.8, "mean_absolute_difference_in_changes_between_members_as_percent_of_their_mean_size": 26.1}}}, {"quantity": "the film's energy over the compound's usual crystal, against free NH3 and H2O at 0 K, in meV per cation", "methods_and_checks": ["Single points, in VASP unless another code is named, on r²SCAN+rVV10 structures that the learned potential PET-MAD searched, at 0 K with static nuclei. One-shot HSE06 is HSE06's energy and levels on r²SCAN+rVV10's orbitals, without self-consistency. It hasn't been checked against measurements. A search with twice the effort, from another seed, found a lower form, by over 0.02 J/m², in 3 of 34 films with an ending or moved ions that keep their phase. The largest gain was 0.09 J/m², or 8% of their mean surface energy. The records give the forms so found, but a film with no such start may have missed as much."], "members": [{"member": "HfO2", "note": "The bare film that its change counts from is only metastable, 0.37 J/m² over one that has left the phase, in r²SCAN+rVV10.", "r²SCAN+rVV10": 969.7, "r²SCAN": 929.2, "PBEsol": 830.3, "LDA": 866.5, "one-shot HSE06": 861.4, "HSE06": 859.6}, {"member": "ZrO2", "note": "The bare film that its change counts from is only metastable, 0.33 J/m² over one that has left the phase, in r²SCAN+rVV10.", "r²SCAN+rVV10": 918.3, "r²SCAN": 880.2, "PBEsol": 788.3, "LDA": 827.7, "one-shot HSE06": 823.0, "HSE06": 823.0}, {"member": "Hf0.5Zr0.5O2", "note": "The bare film that its change counts from is only metastable, 0.36 J/m² over one that has left the phase, in r²SCAN+rVV10.", "r²SCAN+rVV10": 939.9, "r²SCAN": 900.5, "PBEsol": 806.9, "LDA": 845.6, "one-shot HSE06": 839.2, "HSE06": 838.2}], "agreement": {"margin": 3.0, "all methods": {"on_each_member's_sign": {"agree": 3, "disagree": 0}, "on_each_pair's_order": {"agree": 3, "disagree": 0}}, "r²SCAN against r²SCAN+rVV10": {"on_each_member's_sign": {"agree": 3, "disagree": 0}, "on_each_pair's_order": {"agree": 3, "disagree": 0}, "mean_difference": -39.3, "mean_absolute_difference_as_percent_of_the_mean_size": 4.2, "mean_absolute_difference_in_changes_between_members_as_percent_of_their_mean_size": 4.7}, "PBEsol against r²SCAN+rVV10": {"on_each_member's_sign": {"agree": 3, "disagree": 0}, "on_each_pair's_order": {"agree": 3, "disagree": 0}, "mean_difference": -134.0, "mean_absolute_difference_as_percent_of_the_mean_size": 14.2, "mean_absolute_difference_in_changes_between_members_as_percent_of_their_mean_size": 18.3}, "LDA against r²SCAN+rVV10": {"on_each_member's_sign": {"agree": 3, "disagree": 0}, "on_each_pair's_order": {"agree": 3, "disagree": 0}, "mean_difference": -96.0, "mean_absolute_difference_as_percent_of_the_mean_size": 10.2, "mean_absolute_difference_in_changes_between_members_as_percent_of_their_mean_size": 24.5}, "one-shot HSE06 against r²SCAN+rVV10": {"on_each_member's_sign": {"agree": 3, "disagree": 0}, "on_each_pair's_order": {"agree": 3, "disagree": 0}, "mean_difference": -101.0, "mean_absolute_difference_as_percent_of_the_mean_size": 10.8, "mean_absolute_difference_in_changes_between_members_as_percent_of_their_mean_size": 25.3}, "HSE06 against r²SCAN+rVV10": {"on_each_member's_sign": {"agree": 3, "disagree": 0}, "on_each_pair's_order": {"agree": 3, "disagree": 0}, "mean_difference": -102.0, "mean_absolute_difference_as_percent_of_the_mean_size": 10.9, "mean_absolute_difference_in_changes_between_members_as_percent_of_their_mean_size": 28.8}}}, {"quantity": "the film's gap, in eV", "methods_and_checks": ["Single points, in VASP unless another code is named, on r²SCAN+rVV10 structures that the learned potential PET-MAD searched, at 0 K with static nuclei. One-shot HSE06 is HSE06's energy and levels on r²SCAN+rVV10's orbitals, without self-consistency. The crystals' ionisation energies in HSE06, one-shot or self-consistent, against 9 from photoemission on oxides and GaN: 7% off on average (our mark is 10%), and 3 are too large in size; the changes between them are 71% off (mark 50%), and 24 of 27 go the right way. This missed our marks. A search with twice the effort, from another seed, found a lower form, by over 0.02 J/m², in 3 of 34 films with an ending or moved ions that keep their phase. The largest gain was 0.09 J/m², or 8% of their mean surface energy. The records give the forms so found, but a film with no such start may have missed as much. With hydrogen on the faces, the levels depend on which of several nearly tied arrangements is lowest. In 33 of our first 94 watered films with several forms, those within 0.1 eV of each other differed by over 0.5 eV in the vacuum's step, and by up to 1.9 eV, or 30% of an ionisation energy. One-shot gaps are wider than self-consistent ones by 10% in TiO2, 32% in CeO2, and within 5% of them in our other compounds that had both."], "members": [{"member": "HfO2", "note": "The bare film that its change counts from is only metastable, 0.37 J/m² over one that has left the phase, in r²SCAN+rVV10.", "r²SCAN+rVV10": 3.69, "one-shot HSE06": 4.67, "HSE06": 4.6}, {"member": "ZrO2", "note": "The bare film that its change counts from is only metastable, 0.33 J/m² over one that has left the phase, in r²SCAN+rVV10.", "r²SCAN+rVV10": 3.67, "one-shot HSE06": 4.67, "HSE06": 4.61}, {"member": "Hf0.5Zr0.5O2", "note": "The bare film that its change counts from is only metastable, 0.36 J/m² over one that has left the phase, in r²SCAN+rVV10.", "r²SCAN+rVV10": 3.73, "one-shot HSE06": 4.71, "HSE06": 4.65}], "agreement": {"margin": 0.05, "all methods": {"on_each_member's_sign": {"agree": 3, "disagree": 0}, "on_each_pair's_order": {"agree": 0, "disagree": 0, "too_close_to_tell": 3}}, "one-shot HSE06 against r²SCAN+rVV10": {"on_each_member's_sign": {"agree": 3, "disagree": 0}, "on_each_pair's_order": {"agree": 0, "disagree": 0, "too_close_to_tell": 3}, "mean_difference": 0.987, "mean_absolute_difference_as_percent_of_the_mean_size": 26.7, "mean_absolute_difference_in_changes_between_members_as_percent_of_their_mean_size": null}, "HSE06 against r²SCAN+rVV10": {"on_each_member's_sign": {"agree": 3, "disagree": 0}, "on_each_pair's_order": {"agree": 0, "disagree": 0, "too_close_to_tell": 3}, "mean_difference": 0.923, "mean_absolute_difference_as_percent_of_the_mean_size": 25.0, "mean_absolute_difference_in_changes_between_members_as_percent_of_their_mean_size": null}}}, {"quantity": "the crystal's ionisation energy through the film's faces, as their mean, in eV", "methods_and_checks": ["Single points, in VASP unless another code is named, on r²SCAN+rVV10 structures that the learned potential PET-MAD searched, at 0 K with static nuclei. One-shot HSE06 is HSE06's energy and levels on r²SCAN+rVV10's orbitals, without self-consistency. The crystals' ionisation energies in HSE06, one-shot or self-consistent, against 9 from photoemission on oxides and GaN: 7% off on average (our mark is 10%), and 3 are too large in size; the changes between them are 71% off (mark 50%), and 24 of 27 go the right way. This missed our marks. A search with twice the effort, from another seed, found a lower form, by over 0.02 J/m², in 3 of 34 films with an ending or moved ions that keep their phase. The largest gain was 0.09 J/m², or 8% of their mean surface energy. The records give the forms so found, but a film with no such start may have missed as much. With hydrogen on the faces, the levels depend on which of several nearly tied arrangements is lowest. In 33 of our first 94 watered films with several forms, those within 0.1 eV of each other differed by over 0.5 eV in the vacuum's step, and by up to 1.9 eV, or 30% of an ionisation energy. One-shot gaps are wider than self-consistent ones by 10% in TiO2, 32% in CeO2, and within 5% of them in our other compounds that had both."], "members": [{"member": "HfO2", "note": "The bare film that its change counts from is only metastable, 0.37 J/m² over one that has left the phase, in r²SCAN+rVV10.", "r²SCAN+rVV10": 6.34, "one-shot HSE06": 7.1, "HSE06": 7.02}, {"member": "ZrO2", "note": "The bare film that its change counts from is only metastable, 0.33 J/m² over one that has left the phase, in r²SCAN+rVV10.", "r²SCAN+rVV10": 6.3, "one-shot HSE06": 7.05, "HSE06": 6.99}, {"member": "Hf0.5Zr0.5O2", "note": "The bare film that its change counts from is only metastable, 0.36 J/m² over one that has left the phase, in r²SCAN+rVV10.", "r²SCAN+rVV10": 6.3, "one-shot HSE06": 7.06, "HSE06": 6.98}], "agreement": {"margin": 0.05, "all methods": {"on_each_member's_sign": {"agree": 3, "disagree": 0}, "on_each_pair's_order": {"agree": 0, "disagree": 0, "too_close_to_tell": 3}}, "one-shot HSE06 against r²SCAN+rVV10": {"on_each_member's_sign": {"agree": 3, "disagree": 0}, "on_each_pair's_order": {"agree": 0, "disagree": 0, "too_close_to_tell": 3}, "mean_difference": 0.757, "mean_absolute_difference_as_percent_of_the_mean_size": 12.0, "mean_absolute_difference_in_changes_between_members_as_percent_of_their_mean_size": null}, "HSE06 against r²SCAN+rVV10": {"on_each_member's_sign": {"agree": 3, "disagree": 0}, "on_each_pair's_order": {"agree": 0, "disagree": 0, "too_close_to_tell": 3}, "mean_difference": 0.683, "mean_absolute_difference_as_percent_of_the_mean_size": 10.8, "mean_absolute_difference_in_changes_between_members_as_percent_of_their_mean_size": null}}}, {"quantity": "the energy of the change from the bare film, against free NH3 and H2O at 0 K, in eV for each (O replaced by NH)", "methods_and_checks": ["Single points, in VASP unless another code is named, on r²SCAN+rVV10 structures that the learned potential PET-MAD searched, at 0 K with static nuclei. One-shot HSE06 is HSE06's energy and levels on r²SCAN+rVV10's orbitals, without self-consistency. It hasn't been checked against measurements. A search with twice the effort, from another seed, found a lower form, by over 0.02 J/m², in 3 of 34 films with an ending or moved ions that keep their phase. The largest gain was 0.09 J/m², or 8% of their mean surface energy. The records give the forms so found, but a film with no such start may have missed as much."], "members": [{"member": "HfO2", "note": "The bare film that its change counts from is only metastable, 0.37 J/m² over one that has left the phase, in r²SCAN+rVV10.", "r²SCAN+rVV10": 0.892, "r²SCAN": 0.922, "PBEsol": 0.765, "LDA": 0.734, "one-shot HSE06": 0.807, "HSE06": 0.804}, {"member": "ZrO2", "note": "The bare film that its change counts from is only metastable, 0.33 J/m² over one that has left the phase, in r²SCAN+rVV10.", "r²SCAN+rVV10": 0.923, "r²SCAN": 0.953, "PBEsol": 0.8, "LDA": 0.776, "one-shot HSE06": 0.84, "HSE06": 0.841}, {"member": "Hf0.5Zr0.5O2", "note": "The bare film that its change counts from is only metastable, 0.36 J/m² over one that has left the phase, in r²SCAN+rVV10.", "r²SCAN+rVV10": 0.906, "r²SCAN": 0.936, "PBEsol": 0.784, "LDA": 0.758, "one-shot HSE06": 0.823, "HSE06": 0.823}], "agreement": {"margin": 0.03, "all methods": {"on_each_member's_sign": {"agree": 3, "disagree": 0}, "on_each_pair's_order": {"agree": 1, "disagree": 0, "too_close_to_tell": 2}}, "r²SCAN against r²SCAN+rVV10": {"on_each_member's_sign": {"agree": 3, "disagree": 0}, "on_each_pair's_order": {"agree": 1, "disagree": 0, "too_close_to_tell": 2}, "mean_difference": 0.03, "mean_absolute_difference_as_percent_of_the_mean_size": 3.3, "mean_absolute_difference_in_changes_between_members_as_percent_of_their_mean_size": null}, "PBEsol against r²SCAN+rVV10": {"on_each_member's_sign": {"agree": 3, "disagree": 0}, "on_each_pair's_order": {"agree": 1, "disagree": 0, "too_close_to_tell": 2}, "mean_difference": -0.124, "mean_absolute_difference_as_percent_of_the_mean_size": 13.7, "mean_absolute_difference_in_changes_between_members_as_percent_of_their_mean_size": null}, "LDA against r²SCAN+rVV10": {"on_each_member's_sign": {"agree": 3, "disagree": 0}, "on_each_pair's_order": {"agree": 1, "disagree": 0, "too_close_to_tell": 2}, "mean_difference": -0.151, "mean_absolute_difference_as_percent_of_the_mean_size": 16.6, "mean_absolute_difference_in_changes_between_members_as_percent_of_their_mean_size": null}, "one-shot HSE06 against r²SCAN+rVV10": {"on_each_member's_sign": {"agree": 3, "disagree": 0}, "on_each_pair's_order": {"agree": 1, "disagree": 0, "too_close_to_tell": 2}, "mean_difference": -0.0837, "mean_absolute_difference_as_percent_of_the_mean_size": 9.2, "mean_absolute_difference_in_changes_between_members_as_percent_of_their_mean_size": null}, "HSE06 against r²SCAN+rVV10": {"on_each_member's_sign": {"agree": 3, "disagree": 0}, "on_each_pair's_order": {"agree": 1, "disagree": 0, "too_close_to_tell": 2}, "mean_difference": -0.0843, "mean_absolute_difference_as_percent_of_the_mean_size": 9.3, "mean_absolute_difference_in_changes_between_members_as_percent_of_their_mean_size": null}}}, {"quantity": "the mean surface stress, in N/m", "methods_and_checks": ["Single points, in VASP unless another code is named, on r²SCAN+rVV10 structures that the learned potential PET-MAD searched, at 0 K with static nuclei. One-shot HSE06 is HSE06's energy and levels on r²SCAN+rVV10's orbitals, without self-consistency. It hasn't been checked against measurements. A search with twice the effort, from another seed, found a lower form, by over 0.02 J/m², in 3 of 34 films with an ending or moved ions that keep their phase. The largest gain was 0.09 J/m², or 8% of their mean surface energy. The records give the forms so found, but a film with no such start may have missed as much."], "members": [{"member": "HfO2", "note": "The bare film that its change counts from is only metastable, 0.37 J/m² over one that has left the phase, in r²SCAN+rVV10.", "r²SCAN+rVV10": -3.68}, {"member": "ZrO2", "note": "The bare film that its change counts from is only metastable, 0.33 J/m² over one that has left the phase, in r²SCAN+rVV10.", "r²SCAN+rVV10": -3.41}, {"member": "Hf0.5Zr0.5O2", "note": "The bare film that its change counts from is only metastable, 0.36 J/m² over one that has left the phase, in r²SCAN+rVV10.", "r²SCAN+rVV10": -3.37}]}]}